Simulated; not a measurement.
{"formula": "Y2Ag3MgSe6", "space_group": "C2/m", "property": "relaxed structure and formation energy", "method": {"name": "r²SCAN", "program": "dft", "known_error": "On compounds other than oxides and halides in our tests, it missed measured formation enthalpies by 0.06 eV per atom and volumes by 1.6% on average. Its competing phases and elements may have used any of our builds. Put on one zero, their energies agreed within 0.13 meV per atom in nine of ten, but about one magnetic run in fifty ended in another state."}, "notes": ["DFT took every step of the relaxation. No distortion of lower symmetry was looked for, except any that an order of spins or orbitals brings, so the crystal may be unstable against one.", "The hull is built from a list of measured and predicted phases of these elements, in the same method. Most of those were relaxed by a learned potential and then loosely by DFT, which in a few left the potential's cell as it was.", "In our tests the cohesive energies of 22 transition metals missed by 0.4 eV per atom on average, and a compound carries its elements' errors in proportion.", "The states at the Fermi level are averaged over about 0.1 eV.", "A label such as Ag1 counts that element's sites, in the structure's order.", "Our list of phases has no other structure of this formula, so none was compared."], "caution": "Some of these results are doubtful; see the notes after them.", "values": {"formation_energy_eV_per_atom": -1.135, "energy_above_hull_meV_per_atom": 85, "cohesive_energy_eV_per_atom": 3.95, "band_gap_eV": 0.0, "states_at_fermi_level_per_eV_per_atom": 0.33, "unenhanced_sommerfeld_coefficient_mJ_per_K2_per_mol_of_atoms": 0.78, "density_g_per_cm3": 5.84, "volume_Å3_per_atom": 23.67, "magnetic_order": "none", "dimensions_of_bonding": 3, "is_polar": false, "nearest_neighbours_Å": {"Mg–Se": 2.69, "Ag–Se": 2.74, "Y–Se": 2.83}, "neighbours": {"Ag1": "6 Se (4 at 2.74 and 2 at 3.31 Å) [AgSe₆ octahedron, uneven bonds, angles 85 to 95°]", "Ag2": "5 Se (2 at 2.76, 2 at 2.78 and 1 at 2.96 Å) [AgSe₅ square pyramid]", "Y": "6 Se (2 at 2.83, 3 at 2.86 and 1 at 2.88 Å) [YSe₆ octahedron, angles 86 to 96°]", "Mg": "6 Se (2 at 2.69 and 4 at 2.84 Å) [MgSe₆ octahedron]", "Se1": "1 Mg at 2.69 Å, 2 Ag at 2.76 Å and 2 Y at 2.83 Å", "Se2": "3 Ag (2 at 2.78 and 1 at 3.31 Å) and 3 Y (2 at 2.86 and 1 at 2.88 Å)", "Se3": "3 Ag (2 at 2.74 and 1 at 2.96 Å), 2 Mg at 2.84 Å and 1 Y at 2.86 Å"}, "shortest_distances_of_other_pairs_Å": {"Ag–Y": 3.82, "Ag–Mg": 3.82, "Ag–Ag": 3.98}, "lowest_mixture_of_other_formulas": [{"formula": "YAgSe2", "space_group": "P-42_1m", "share_of_atoms": 0.667, "formation_energy_eV_per_atom": -1.434, "structure_is_by_analogy": true}, {"formula": "MgSe", "space_group": "P6_3mc", "share_of_atoms": 0.167, "formation_energy_eV_per_atom": -1.473, "structure_is_from": "the Materials Project"}, {"formula": "AgSe2", "space_group": "Pnnm", "share_of_atoms": 0.083, "formation_energy_eV_per_atom": -0.088, "structure_is_by_analogy": true}, {"formula": "Ag2Se", "space_group": "P2_12_12_1", "share_of_atoms": 0.083, "formation_energy_eV_per_atom": -0.132, "structure_is_from": "the Materials Project"}], "energy_above_that_mixture_meV_per_atom": 85}, "structure": {"cell": {"a": 18.77, "b": 4.057, "c": 7.649, "beta": 102.73}, "sites": [["Ag", "2a", 0, 0, 0], ["Ag", "4i", 0.3441, 0, 0.6683], ["Y", "4i", 0.3379, 0, 0.1658], ["Mg", "2c", 0, 0, 0.5], ["Se", "4i", 0.1471, 0, 0.5699], ["Se", "4i", 0.1809, 0, 0.1045], ["Se", "4i", 0.4942, 0, 0.2374]], "relaxed_in": "r²SCAN", "before_relaxation": {"source": "a calculated one from the Alexandria database", "space_group": "C2/m", "cell": {"a": 19.424, "b": 4.069, "c": 7.613, "beta": 103.69}, "sites": [["Ag", "2a", 0, 0, 0], ["Ag", "4i", 0.3518, 0, 0.6746], ["Y", "4i", 0.3383, 0, 0.1605], ["Mg", "2c", 0, 0, 0.5], ["Se", "4i", 0.1416, 0, 0.5693], ["Se", "4i", 0.1861, 0, 0.1149], ["Se", "4i", 0.4916, 0, 0.2316]]}}, "notes_on_the_results": {"notes": ["Through its 6 Se, Ag1 shares edges with 6 Ag, 4 Y and 2 Mg, and corners with 2 Y and 4 Mg. Through its 5 Se, Ag2 shares edges with 4 Ag, 2 Y and 2 Mg, and corners with 7 Y. Through its 6 Se, Y shares edges with 4 Ag, 4 Y and 2 Mg, and corners with 8 Ag. Through its 6 Se, Mg shares edges with 6 Ag, 4 Y and 2 Mg, and corners with 4 Ag.", "Started from a learned potential's guess instead, DFT relaxes the crystal into another form, which isn't clearly lower.", "The formation energy is relative to fcc Ag, hcp Y (ferromagnetic in r²SCAN, unlike the real metal; the moments lower that metal by about 40 meV per Y atom), hcp Mg and trigonal Se.", "The MgSe in the mixture lies 11 meV per atom below a measured form, which is in space group Fm-3m (COD 9008673).", "No lower state came from starting with parallel spins.", "Its Fermi level lies about 0.4 eV below a gap of about 1.8 eV, with 1 hole between them for every 12 atoms."]}, "run_times": {"relaxation_and_ground_state": ["The learned potential PET-MAD, first guess at the structure, which DFT may not use (12 atoms): 17 s on 4 vCPUs (Intel Xeon).", "r²SCAN single point, 4 runs (12 atoms): from 28 s (36 k-points, spin-polarised) to 29 s (144 k-points, light settings) on 4 vCPUs (Intel Xeon), summing to 1.9 min.", "r²SCAN single point, 6 runs (12 atoms): from 8 s (135 k-points, spin-polarised, light settings) to 23 s (336 k-points) on 16 vCPUs, summing to 83 s.", "r²SCAN relaxation, 3 runs (12 atoms): from 9 s (162 k-points, 5 steps) to 16 s (135 k-points, 6 steps) on 16 vCPUs, summing to 36 s.", "r²SCAN single point with band energies (12 atoms, 200 k-points, bands at 225 k-points): 13 s on 16 vCPUs (AMD EPYC).", "Together these used 44 vCPU-minutes."]}}